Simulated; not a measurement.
{"subject": "Diffusion of one Mg adatom at a B step (with a triangular microfacet) of Rh(111)", "series": ["Adatoms at a B step (with a triangular microfacet) of Rh(111), in which the adatom changes", "Mg adatoms at a B step (with a triangular microfacet) of metals' close-packed faces, in which the substrate's metal changes"], "substrate": "The cell has Rh₉₆ and one adatom, in 10.69 × 12.54 Å at 90°, and is 24.7 Å high. It was cut from the fcc crystal (a = 3.780 Å in PBEsol), with close-packed rows along x, and its lowest 48 atoms are held. The slab is the vicinal (3 3 2) face, whose straight steps have no kinks and lie only five or six rows apart. The clean slab was relaxed in each semilocal method, also from one random shake, which found nothing lower by over 0.02 eV. No other reconstruction was tried, whatever the real face does.", "method": {"PBEsol": "Plane-wave PAW in the DFT code, with a cutoff of 420 eV (the middle of a smooth one), 3 × 3 k-points centred on Γ, Gaussian smearing of 0.15 eV extrapolated to zero, and a dipole correction. Sites and saddles were run without spin, unless a test of each found a lower magnetic state. Each site and saddle is converged to 0.03 eV/Å on DFT's own forces, and each saddle's DFT curvature along its path is negative or nearly zero, unless a doubt says otherwise. Forces had an SCF tolerance of 1e-6 eV an atom, which is looser than the default. Each energy had the default, and the program's search for lower electronic states. In a magnetic slab that search keeps the order of the slab's moments.", "r²SCAN+rVV10": "Converged in the same way at its own lattice constant (+0.2%), with a cutoff of 450 eV. Its points began at PBEsol's, and it had no search of its own for other sites or paths.", "RPBE": "Converged in the same way at its own lattice constant (+1.9%), with a cutoff of 420 eV. Its points began at PBEsol's, and it had no search of its own for other sites or paths.", "search": "The learned potential PET-MAD-S v1.6.0, corrected to this case's 27 PBEsol points, proposed the structures. From 19 unlike places it found 7 sites and traced 6 paths between sites, and 3 exchanges with one surface atom, of which DFT followed the lowest if it came within about 0.6 eV of the hops. Every energy here is DFT's, but which sites a saddle joins, and the stability of each point in other directions, rest on that corrected potential.", "left_out": "The energies have no zero-point or thermal part, and no spin–orbit coupling. The cell is neutral, and the surface has no defects but those named."}, "known_errors": ["Against 5 measured barriers along steps, r²SCAN+rVV10's median error is 35% (0.27 eV), and against 10 measured Ehrlich–Schwoebel barriers it is 0.15 eV (120% of their mean size), with 0.68 eV the worst. PBEsol's are 39% and 136%, and RPBE's 30% and 98%. Always guessing the median measured value would err by 18% and 0.05 eV (44%), so both miss our marks. It was noticed afterwards that one measured descent probably counts from a trap at the step's brink. Counted so, r²SCAN+rVV10's median error falls to 0.10 eV (85%), which still misses. Real steps have kinks, at which descent can be easier. On flat faces, mostly of metals, r²SCAN+rVV10's barriers have a median error of 26% against 87 measurements, which misses our mark of 20%.", "Against 26 measured adsorption energies of metal atoms, nearly all on metals, r²SCAN+rVV10's median error is 26% (0.53 eV; always guessing the measured median gives 15%), and it binds too strongly in 21. That misses our mark of 10%.", "A harder search from other starts, begun on another potential, was made for 7 random cases of this sort (1 slower one had not ended, and may do worse). It changed none of 27 barriers by over 0.03 eV, and 1 more had a value in only one of the searches. Rearranged structures are only met by chance, and it met one over 0.1 eV below the usual search's lowest in none of those cases.", "In 4 random cases at steps, one more layer with a finer k-mesh and more vacuum changed barriers by a mean of 0.02 eV (4% of their mean size) and at most 0.05 eV, and adsorption energies by a mean of 0.01 eV (1% or less of their mean size) and at most 0.01 eV. It changed one case's Ehrlich–Schwoebel barriers by more, from +0.09 to -0.06 eV by a hop, and from -0.07 to -0.16 by exchange. Wider terraces weren't tried. "], "meanings": "An adsorption energy is from the clean slab and the free atom, and is negative where the atom binds. The terrace's hop runs along the step, between the first and second rows behind the edge's own. A barrier for descending counts from the lowest site at the brink, or from the terrace's if the brink has none. An Ehrlich–Schwoebel barrier is the descent's saddle less that of the terrace's hop. In an exchange the adatom takes the place of an atom of the edge, and pushes it out to the step's foot. Exchange on the terrace and along the foot isn't covered, though on some (100) faces it is the terrace's easier move.", "doubts": ["Some of these results are doubtful; see the notes after them."], "energies_eV": {"barrier for hopping on the terrace": {"PBEsol": 0.084, "r²SCAN+rVV10": 0.093, "RPBE": 0.078}, "barrier for hopping along the step's foot": {"PBEsol": 0.27, "r²SCAN+rVV10": 0.243, "RPBE": 0.246}, "barrier for descending by a hop": {"PBEsol": 0.61, "r²SCAN+rVV10": 0.62, "RPBE": 0.54}, "Ehrlich–Schwoebel barrier, by a hop": {"PBEsol": 0.591, "r²SCAN+rVV10": 0.61, "RPBE": 0.511}, "barrier for descending by exchange": {"PBEsol": 0.81, "r²SCAN+rVV10": 0.672, "RPBE": 0.648}, "Ehrlich–Schwoebel barrier, by exchange": {"PBEsol": 0.791, "r²SCAN+rVV10": 0.662, "RPBE": 0.618}, "energy at the step's foot, from the terrace": {"PBEsol": -0.655, "r²SCAN+rVV10": -0.633, "RPBE": -0.588}, "adsorption energy at the step's foot": {"PBEsol": -3.379, "r²SCAN+rVV10": -3.459, "RPBE": -2.657}}, "agreement_between_methods": ["The barrier for hopping along the step's foot spans 0.027 eV among these 3 methods, or 11% of their mean size.", "The adsorption energy at the step's foot spans 0.802 eV among these 3 methods, or 25% of their mean size.", "Of descent by a hop and descent by exchange, descent by a hop is lower in PBEsol, r²SCAN+rVV10 and RPBE.", "They agree on the sign of each energy that more than one of them gives."], "rates_per_second": {"about": "At 25, 100, 250 and 400 °C, for crossing one copy of that saddle from the site that its barrier counts from, by transition-state theory with no tunnelling or recrossing. Every method takes PBEsol's prefactors, which treat the adatom alone, on a held slab, as a quantum harmonic oscillator. The prefactors haven't been checked against measurements, and an error of 0.1 eV in a barrier changes a rate 49-fold at 25 °C and 5.6-fold at 400 °C.", "hopping on the terrace": {"prefactor": "2.6e12, 2.6e12, 2.6e12, 2.6e12 (from vibrations of 3.4, 3.6 and 8.5 THz at the site, and 4.7 and 8.6 THz across the saddle)", "note": "The barrier is under 3 kT from 100 °C in PBEsol, r²SCAN+rVV10 and RPBE. The motion is then no longer by separate hops, and the rate is only a scale.", "PBEsol": "9.9e10, 1.9e11, 4.0e11, 6.1e11", "r²SCAN+rVV10": "7.0e10, 1.4e11, 3.3e11, 5.2e11", "RPBE": "1.3e11, 2.3e11, 4.6e11, 6.8e11", "fastest_over_slowest": "1.8, 1.6, 1.4, 1.3"}, "hopping along the step's foot": {"prefactor": "2.6e12, 2.6e12, 2.6e12, 2.6e12 (from vibrations of 3.4, 5.8 and 7.6 THz at the site, and 7.1 and 8.1 THz across the saddle)", "PBEsol": "7.0e7, 5.8e8, 6.5e9, 2.5e10", "r²SCAN+rVV10": "2.0e8, 1.3e9, 1.2e10, 3.9e10", "RPBE": "1.8e8, 1.2e9, 1.1e10, 3.7e10", "fastest_over_slowest": "2.9, 2.3, 1.8, 1.6"}, "descending by a hop": {"prefactor": "2.9e12, 2.9e12, 2.8e12, 2.8e12 (from vibrations of 2.8, 3.9 and 8.4 THz at the site, and 4.3 and 7.6 THz across the saddle)", "PBEsol": "1.4e2, 1.7e4, 3.8e6, 7.7e7", "r²SCAN+rVV10": "9.5e1, 1.2e4, 3.0e6, 6.5e7", "RPBE": "2.1e3, 1.5e5, 1.8e7, 2.6e8", "fastest_over_slowest": "23, 12, 5.9, 4"}, "descending by exchange": {"prefactor": "2.6e12, 2.6e12, 2.6e12, 2.6e12 (assumed to be that for hopping on the terrace, so these rates may be tenfold off or more)", "PBEsol": "5.3e-2, 3.0e1, 4.1e4, 2.2e6", "r²SCAN+rVV10": "1.1e1, 2.2e3, 8.8e5, 2.4e7", "RPBE": "2.9e1, 4.6e3, 1.5e6, 3.7e7", "fastest_over_slowest": "5.5e2, 1.5e2, 36, 16"}}, "sites_and_saddles_in_PBEsol": {"terrace site": {"nearest_neighbours_A": "2 Rh at 2.58, 1 Rh at 2.59", "distance_beyond_the_edge's_row_A": -3.77, "height_over_the_edge's_row_A": 2.1, "most_displaced_atom_of_the_slab": "Rh, by 0.06 Å", "adatom's_Bader_charge_e": 1.23, "adatom's_Hirshfeld_moment_muB": 0.0, "change_in_the_work_function_eV": -0.73, "atoms_around_the_adatom_A": "Mg 0.00 0.00 0.00; Rh 1.38 -0.41 -2.14; Rh -1.38 -0.41 -2.14; Rh 0.00 1.91 -1.74; Rh 0.00 -2.68 -2.53; Rh -2.67 1.87 -1.75; Rh 2.67 1.87 -1.75; Rh 0.00 0.73 -4.12"}, "saddle on the terrace": {"energy_over_the_terrace_site_eV": 0.084, "nearest_neighbours_A": "2 Rh at 2.51", "distance_beyond_the_edge's_row_A": -3.34, "height_over_the_edge's_row_A": 2.13, "most_displaced_atom_of_the_slab": "Rh, by 0.07 Å", "adatom's_Bader_charge_e": 1.21, "adatom's_Hirshfeld_moment_muB": 0.0, "change_in_the_work_function_eV": -0.75, "adatom's_rough_share_of_the_motion_along_the_path": 0.99, "atoms_around_the_adatom_A": "Mg 0.00 0.00 0.00; Rh -0.76 1.50 -1.87; Rh 0.63 -0.86 -2.27; Rh 1.93 1.43 -1.83; Rh -2.07 -0.81 -2.22; Rh 0.61 3.67 -1.51; Rh 3.28 -0.81 -2.24; Rh -0.73 -3.11 -2.64; Rh -3.41 1.44 -1.86"}, "site at the brink": {"energy_over_the_terrace_site_eV": 0.065, "nearest_neighbours_A": "2 Rh at 2.56, 1 Rh at 2.66", "distance_beyond_the_edge's_row_A": -1.61, "height_over_the_edge's_row_A": 2.1, "most_displaced_atom_of_the_slab": "Rh, by 0.05 Å", "adatom's_Bader_charge_e": 1.2, "adatom's_Hirshfeld_moment_muB": 0.0, "change_in_the_work_function_eV": -0.75, "atoms_around_the_adatom_A": "Mg 0.00 0.00 0.00; Rh 1.38 -0.29 -2.14; Rh -1.38 -0.29 -2.13; Rh 0.00 1.99 -1.77; Rh 0.00 -2.52 -2.51; Rh 2.68 1.95 -1.77; Rh -2.68 1.95 -1.77; Rh 0.00 0.89 -4.10"}, "saddle of the descent by a hop": {"energy_over_the_terrace_site_eV": 0.675, "nearest_neighbours_A": "2 Rh at 2.54", "distance_beyond_the_edge's_row_A": 1.09, "height_over_the_edge's_row_A": 1.86, "most_displaced_atom_of_the_slab": "Rh, by 0.05 Å", "adatom's_Bader_charge_e": 1.02, "adatom's_Hirshfeld_moment_muB": 0.0, "change_in_the_work_function_eV": -0.71, "adatom's_rough_share_of_the_motion_along_the_path": 0.99, "atoms_around_the_adatom_A": "Mg 0.00 0.00 0.00; Rh -1.39 -0.73 -2.00; Rh 1.39 -0.73 -2.00; Rh 0.00 -2.94 -2.36; Rh 0.00 0.51 -3.86; Rh 4.01 -0.74 -2.01; Rh -4.01 -0.74 -2.01"}, "saddle of the descent by exchange": {"energy_over_the_terrace_site_eV": 0.875, "nearest_neighbours_A": "1 Rh at 2.53, 2 Rh at 2.60", "distance_beyond_the_edge's_row_A": -0.74, "height_over_the_edge's_row_A": 1.59, "most_displaced_atom_of_the_slab": "Rh, by 1.14 Å, with its neighbours 2 Rh at 2.48, 1 Mg at 2.53, 2 Rh at 2.77, 1 Rh at 2.84 Å", "adatom's_Bader_charge_e": 1.3, "adatom's_Hirshfeld_moment_muB": 0.0, "change_in_the_work_function_eV": -0.52, "adatom's_rough_share_of_the_motion_along_the_path": 0.27, "atoms_around_the_adatom_A": "Mg 0.00 0.00 0.00; Rh 0.00 2.15 -1.34; Rh 1.38 -1.26 -1.80; Rh -1.38 -1.26 -1.80; Rh 2.55 1.05 -1.42; Rh -2.55 1.05 -1.42; Rh 0.00 -0.03 -3.69; Rh 0.00 -3.46 -2.17"}, "site at the step's foot": {"energy_over_the_terrace_site_eV": -0.655, "nearest_neighbours_A": "1 Rh at 2.65, 2 Rh at 2.69, 2 Rh at 2.78", "distance_beyond_the_edge's_row_A": 2.43, "height_over_the_edge's_row_A": 0.07, "most_displaced_atom_of_the_slab": "Rh, by 0.05 Å", "adatom's_Bader_charge_e": 1.36, "adatom's_Hirshfeld_moment_muB": 0.0, "change_in_the_work_function_eV": -0.31, "atoms_around_the_adatom_A": "Mg 0.00 0.00 0.00; Rh 0.00 -1.15 -2.39; Rh 1.35 1.16 -2.01; Rh -1.36 1.16 -2.01; Rh 1.35 -2.38 -0.46; Rh -1.35 -2.38 -0.46; Rh 2.68 -1.12 -2.33; Rh -2.68 -1.12 -2.33; Rh 0.00 3.41 -1.61"}, "saddle along the step's foot": {"energy_over_the_terrace_site_eV": -0.385, "nearest_neighbours_A": "1 Rh at 2.47, 1 Rh at 2.51, 2 Rh at 2.93", "distance_beyond_the_edge's_row_A": 2.41, "height_over_the_edge's_row_A": 0.13, "most_displaced_atom_of_the_slab": "Rh, by 0.12 Å", "adatom's_Bader_charge_e": 1.34, "adatom's_Hirshfeld_moment_muB": 0.0, "change_in_the_work_function_eV": -0.35, "adatom's_rough_share_of_the_motion_along_the_path": 0.98, "atoms_around_the_adatom_A": "Mg 0.00 0.00 0.00; Rh 0.00 1.25 -2.13; Rh 0.00 -2.46 -0.50; Rh -1.33 -1.09 -2.38; Rh 1.34 -1.09 -2.38; Rh -2.67 1.18 -2.07; Rh 2.68 1.18 -2.07; Rh -2.66 -2.36 -0.52; Rh 2.67 -2.36 -0.52; Rh -1.34 3.44 -1.68; Rh 1.35 3.44 -1.68"}}, "clean_surface": {"work_function_eV": {"PBEsol": 5.09, "r²SCAN+rVV10": 5.02, "RPBE": 4.78}, "largest_Hirshfeld_moment_of_an_atom_muB": {"PBEsol": 0.0, "r²SCAN+rVV10": 0.73, "RPBE": 0.0}}, "free_atom": {"moment_muB": {"PBEsol": 0.0, "r²SCAN+rVV10": 0.0, "RPBE": 0.0}}, "notes_on_the_results": {"doubts": ["The clean slab is magnetic in r²SCAN+rVV10 (up to 0.73 μB on an atom), but not in PBEsol and RPBE. That magnetism may be an error of the functional, which its values then carry."]}, "run_times": ["r²SCAN+rVV10 relaxation of a bulk metal in the DFT code (1 atoms): 9 s on 8 vCPUs (AMD EPYC).", "r²SCAN+rVV10 relaxation of a clean slab (96 atoms): 7,066 s on 16 vCPUs (AMD EPYC).", "PBEsol relaxation of a bulk metal in the DFT code (1 atoms): 8 s on 8 vCPUs (AMD EPYC).", "PBEsol relaxation of a clean slab, 2 runs (96 atoms): 196 to 647 s each on 16 vCPUs (AMD EPYC).", "search for sites and paths on the learned potential PET-MAD-S v1.6.0 (97 atoms): 455 s on 8 vCPUs (AMD EPYC).", "PBEsol single points that steer the search in the DFT code, 3 runs (97 atoms): 19 to 21 s each on one H100.", "search for sites and paths on the learned potential PET-MAD-S v1.6.0, corrected to the DFT points so far, 3 runs (97 atoms): 232 to 534 s each on 8 vCPUs (AMD EPYC, Intel Xeon).", "PBEsol points that settle a minimum, and its search for lower states, in the DFT code, 3 runs (97 atoms): 34 to 59 s each on one H100.", "PBEsol points that settle a saddle, and its search for lower states, in the DFT code, 4 runs (97 atoms): 36 to 45 s each on one H100.", "PBEsol single point of a clean slab, with the search for lower states, in the DFT code (96 atoms): 812 s on 16 vCPUs (AMD EPYC).", "PBEsol states of a free atom in the DFT code (1 atoms): 6 s on 8 vCPUs (AMD EPYC).", "PBEsol single points for the adatom's vibrations in the DFT code, 6 runs (97 atoms): 22 to 23 s each on one H100.", "r²SCAN+rVV10 single point of a clean slab, with the search for lower states, in the DFT code (96 atoms): 1,578 s on 16 vCPUs (AMD EPYC).", "r²SCAN+rVV10 states of a free atom in the DFT code (1 atoms): 36 s on 8 vCPUs (AMD EPYC).", "r²SCAN+rVV10 points that settle a minimum, and its search for lower states, in the DFT code, 3 runs (97 atoms): 55 to 67 s each on one H100.", "r²SCAN+rVV10 points that settle a saddle, and its search for lower states, in the DFT code, 4 runs (97 atoms): 61 to 79 s each on one H100.", "RPBE relaxation of a bulk metal in the DFT code (1 atoms): 8 s on 8 vCPUs (AMD EPYC).", "RPBE relaxation of a clean slab, 2 runs (96 atoms): 241 to 549 s each on 16 vCPUs (AMD EPYC).", "RPBE single point of a clean slab, with the search for lower states, in the DFT code (96 atoms): 771 s on 16 vCPUs (AMD EPYC).", "RPBE states of a free atom in the DFT code (1 atoms): 7 s on 8 vCPUs (AMD EPYC).", "RPBE points that settle a minimum, and its search for lower states, in the DFT code, 3 runs (97 atoms): 34 to 58 s each on one H100.", "RPBE points that settle a saddle, and its search for lower states, in the DFT code, 4 runs (97 atoms): 37 to 43 s each on one H100."]}